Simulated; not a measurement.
{"formula": "Zr2S", "space_group": "Pnnm", "property": "lattice thermal conductivity", "of": {"temperature_K": 300}, "method": {"name": "the phonons' Boltzmann equation with three-phonon, four-phonon and isotope scattering but none by electrons, and wave-like tunnelling between branches, on forces from r²SCAN", "program": "The DFT code, phono3py 4.13 and FourPhonon 1.3, with our own scripts for the force constants", "known_error": "In our test on six metals, against the lattice's part in published calculations that have the electrons' scattering, three came within 15% and three were about 2 to 4 times too high, and four carbides and nitrides that we checked for their high values were 4 to 9 times too high."}, "notes": ["The conductivity is a mean over directions, for the perfect lattice as it is at 0 K, whether or not that survives to this temperature.", "The force constants were fitted to the forces in 40 randomly displaced supercells, without the long-range forces of Born charges, which need a gap.", "In r²SCAN the crystal has no gap, or one of under 0.1 eV. Heat that electrons carry, which is most of a good metal's, is left out, and so is their scattering of phonons. In our test, InAs, InSb and black phosphorus, whose calculated gaps are under 0.1 eV, came within 13% of their measured conductivities. Cu, TiC and θ-TaN came within 15% of the lattice's part in published calculations that have that scattering, but W was 4 times as high. Al was about 2 to 3.5 times as high as published even without it. TiN, HfN, TaC and NbC, which were checked for their high values, were 4 to 9 times as high as published lattice parts.", "The strongest bonds set the cubic forces' share, which says little of a loosely held atom.", "The carriers' medians are weighted by the heat that each mode carries, and that of the free path needn't be the product of the other two. These medians follow whichever modes still carry the heat, so more scattering can raise them.", "The carriers' speed along a direction is only its part that way, and the figures that name no direction are of the mean.", "Branches are counted from the lowest at each wavevector.", "The phonons' mesh has 117 wavevectors, and a listed mode's share of the heat is that of all its equivalent wavevectors together. The modes nearest Γ also stand for the longer waves that the mesh misses, so their shares, and those of the lowest frequencies, depend on the mesh.", "Tunnelling between branches is in the conductivity, and is left out of the shares of the heat and of the medians.", "The grains' walls are taken to scatter every phonon. The values by axis within one grain have the bulk crystal's tunnelling.", "An element's sites are numbered in the order in which the structure lists them.", "The heat capacity and the diffusivity too are the vibrations' alone.", "The supercells' electrons are smeared by 0.2 eV, which weakens any anomaly that comes from the Fermi surface.", "Wavevectors q are in the reciprocal axes of the conventional cell."], "caution": "Some of these results are doubtful; see the notes after them.", "values": {"conductivity_W_per_m_K": 7.5, "conductivity_by_axis_W_per_m_K": {"a": 6.0, "b": 4.4, "c": 12}, "isotopically_pure_conductivity_W_per_m_K": 7.8, "conductivity_in_100_nm_grains_W_per_m_K": 4.5, "conductivity_by_axis_within_one_100_nm_grain_W_per_m_K": {"a": 3.1, "b": 2.8, "c": 7.6}, "frequency_below_which_heat_is_carried_in_100_nm_grains_cm-1": {"50%": 84, "90%": 145}, "percent_of_heat_by_the_lowest_three_branches_in_100_nm_grains": 32, "lattice_thermal_diffusivity_mm2_per_s": 3.7, "isochoric_heat_capacity_MJ_per_m3_K": 2.04, "heat_carriers": {"median_free_path_nm": 61, "median_speed_km_per_s": 3.0, "median_lifetime_ps": 20, "percent_of_heat_capacity_that_carries_half_the_heat": 0.84}, "heat_carriers_along_the_best_direction": {"median_speed_km_per_s": 2.5, "median_lifetime_ps": 15, "percent_of_heat_capacity_that_carries_half_the_heat": 0.92}, "heat_carriers_along_the_worst_direction": {"median_speed_km_per_s": 2.1, "median_lifetime_ps": 21, "percent_of_heat_capacity_that_carries_half_the_heat": 0.33}, "frequency_below_which_heat_is_carried_cm-1": {"50%": 67, "90%": 130}, "percent_of_heat_by_frequency_cm-1": {"0 to 40": 17, "40 to 60": 24, "60 to 80": 21, "80 to 100": 13, "100 to 120": 11, "120 to 140": 7, "140 to 160": 3, "over 160": 4}, "percent_of_heat_by_branch": {"1": 17, "2": 13, "3": 12, "4": 10, "5": 11, "6": 5, "7 to 108": 32}, "modes_that_carry_the_most_heat": [{"branch": 3, "at": "q = (0, 0, 1/13)", "equivalent_wavevectors": 2, "frequency_cm-1": 42, "speed_km_per_s": 5.6, "lifetime_ps": 94, "percent_of_heat": 7.1}, {"branch": 4, "at": "q = (1/3, 0, 0)", "equivalent_wavevectors": 2, "frequency_cm-1": 53, "speed_km_per_s": 5.6, "lifetime_ps": 48, "percent_of_heat": 5.1}, {"branch": 5, "at": "q = (1/3, 0, 1/13)", "equivalent_wavevectors": 4, "frequency_cm-1": 69, "speed_km_per_s": 5.4, "lifetime_ps": 32, "percent_of_heat": 4.8}, {"branch": 5, "at": "q = (0, 1/3, 1/13)", "equivalent_wavevectors": 4, "frequency_cm-1": 64, "speed_km_per_s": 5.9, "lifetime_ps": 21, "percent_of_heat": 3.2}, {"branch": 2, "at": "q = (1/3, 1/3, 1/13)", "equivalent_wavevectors": 8, "frequency_cm-1": 48, "speed_km_per_s": 3.4, "lifetime_ps": 28, "percent_of_heat": 2.8}, {"branch": 1, "at": "q = (1/3, 1/3, 0)", "equivalent_wavevectors": 4, "frequency_cm-1": 40, "speed_km_per_s": 3.4, "lifetime_ps": 40, "percent_of_heat": 2.3}, {"branch": 1, "at": "q = (0, 1/3, 1/13)", "equivalent_wavevectors": 4, "frequency_cm-1": 29, "speed_km_per_s": 2.8, "lifetime_ps": 59, "percent_of_heat": 2.1}, {"branch": 6, "at": "q = (1/3, 1/3, 0)", "equivalent_wavevectors": 4, "frequency_cm-1": 63, "speed_km_per_s": 4.1, "lifetime_ps": 23, "percent_of_heat": 1.9}], "heat_capacity_weighted_anharmonic_linewidth_percent_of_frequency": 0.68, "cubic_forces_at_classical_thermal_displacements_percent_of_harmonic": 14, "four_phonon_percent_of_heat_carrying_phonons_scattering": 2, "tunnelling_percent_of_conductivity": 4}, "structure": {"cell": {"a": 12.366, "b": 15.341, "c": 3.542}, "sites": [["Zr", "4g", 0.0335, 0.1095, 0], ["Zr", "4g", 0.0863, 0.5817, 0], ["Zr", "4g", 0.2981, 0.7043, 0], ["Zr", "4g", 0.3438, 0.475, 0], ["Zr", "4g", 0.3745, 0.9191, 0], ["Zr", "4g", 0.4247, 0.2511, 0], ["S", "4g", 0.0772, 0.2907, 0], ["S", "4g", 0.1808, 0.8483, 0], ["S", "4g", 0.2531, 0.0792, 0]], "relaxed_in": "r²SCAN", "starting_structure": "a calculated one from the Materials Project"}, "ground_state": {"method": "r²SCAN", "program": "dft", "energy_above_hull_meV_per_atom": 0, "magnetic_order": "none"}, "notes_on_the_results": {"notes": ["Its phonons live so long that scattering by electrons, which is left out, may well dominate. So the conductivity may be several times too high, and fall too fast with temperature.", "The conductivity would be 2% higher without four-phonon scattering, and unchanged in the relaxation-time approximation.", "Our own correction for the longest sound waves, which phono3py's mesh samples poorly, gives 16% of the conductivity.", "Tunnelling isn't calculated again for the mean values without four-phonon scattering, with one isotope of each element and in grains, but is held at 0.31 W/(m K).", "By the fitted force constants, the lowest optical mode at Γ is 53 cm⁻¹, moving the atoms mostly along a, with 82% of its kinetic energy on Zr (28% on Zr3 and 26% on Zr6) and 18% on S; and the lowest mode of the waves that double the cell, at q = (0, 1/2, 0), is 31 cm⁻¹, moving the atoms mostly along a, with 85% of its kinetic energy on Zr (17% on Zr6 and 16% on Zr3) and 15% on S. Under 40 cm⁻¹ the fit can be off by tens of cm⁻¹, and can hide a weak instability.", "A separate calculation of its harmonic spectrum, by frozen waves, found no imaginary mode at its own wavevectors."]}, "run_times": {"this_property": ["Drawing of randomly displaced supercells: 3 s on 4 vCPUs (Intel Xeon).", "r²SCAN single point, 44 runs: from 82 s (108 atoms, 12 k-points) to 7.2 min (180 atoms, 18 k-points) on 16 vCPUs, summing to 1.7 h.", "phono3py and FourPhonon, phonon Boltzmann transport with three-phonon scattering and randomly sampled four-phonon processes, after a fit of force constants to given forces (36 atoms, 117 three-phonon q-points): 6.6 min on 16 vCPUs (Intel Xeon).", "Together these used 30 vCPU-hours."]}}